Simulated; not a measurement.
{"formula": "Ba6InI5", "space_group": "C2/m", "property": "plasma frequency and Fermi velocity", "method": {"name": "r²SCAN+rVV10", "program": "The DFT code and BoltzTraP2 26.3.1", "known_error": "In our tests on 28 metals, its plasma frequencies missed the measured ones by 13% in the median and were mostly too high, most of all in the magnets Fe and FeSn, at 1.7 and 2.6 times the measured."}, "notes": ["BoltzTraP2 interpolated the bands from 336 irreducible k-points. The sums over the Fermi surface are at 300 K, without spin–orbit coupling. The plasma frequency is Drude's, unscreened. All electrons are taken to have one mean free path λ, which isn't calculated. Correlations that make electrons heavier are left out."], "values": {"plasma_frequency_eV": 2.52, "rms_fermi_velocity_1e5_m_per_s": 5.08, "resistivity_times_mean_free_path_1e-16_ohm_m2": 40.2, "lowest_plasma_frequency_eV": 2.37, "highest_plasma_frequency_eV": 2.6, "resistivity_times_mean_free_path_along_best_axis_1e-16_ohm_m2": 38.0, "resistivity_times_mean_free_path_along_worst_axis_1e-16_ohm_m2": 45.1}, "structure": {"cell": {"a": 8.702, "b": 14.865, "c": 8.546, "beta": 109.13}, "sites": [["Ba", "4i", 0.2345, 0, 0.7535], ["Ba", "8j", 0.2381, 0.1599, 0.2381], ["In", "2a", 0, 0, 0], ["I", "2d", 0, 0.5, 0.5], ["I", "4g", 0, 0.3359, 0], ["I", "4h", 0, 0.1751, 0.5]], "relaxed_in": "r²SCAN+rVV10", "starting_structure": "a calculated one from the Alexandria database"}, "ground_state": {"method": "r²SCAN+rVV10", "program": "dft", "energy_above_hull_meV_per_atom": 0, "magnetic_order": "none"}, "notes_on_the_results": {"notes": ["The plasma frequency is 2.60 eV at 11° from a, 2.59 along b and 2.37 at 11° from the normal to the ab plane, with a root mean square of 2.52. On their own k-mesh, these sums have 0.41 states per eV and atom at the Fermi level.", "The resistivity times λ is 38.0 × 10⁻¹⁶ Ω m² along b, 38.2 at 6° from a and 45.1 at 6° from the normal to the ab plane, with a harmonic mean of 40.2."]}, "run_times": {"this_property": ["r²SCAN+rVV10 single point with band energies, 5 runs (12 atoms, 96 k-points): from 22 s (bands at 52 k-points) to 72 s (bands at 320 k-points) on 16 vCPUs, summing to 3.4 min.", "BoltzTraP2, band interpolation and Boltzmann transport, 3 runs (12 atoms, 6 bands): from 2 s (52 irreducible k-points) to 2 s (336 irreducible k-points) on 4 vCPUs (AMD EPYC), summing to 6 s.", "Together these used 55 vCPU-minutes."]}}